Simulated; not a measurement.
{"series": "dissociative adsorption, as the crystal changes (reaction: SiH₃CH₃(g) → SiH₂CH₃* + H*; face: (001)-2×1; cover of the other sites: none; site: neighbouring atoms of two dimers in one row)", "what_changes": "the crystal", "about": "These values are gathered from the members' own records, and the series may have further members that aren't given here. A pair of members is compared in the methods that have both. The methods disagree on it if two put it in opposite orders, each by more than any stated margin, and it's otherwise too close to tell if one is within that margin. Signs are counted likewise. A percentage is null where the mean size is within the margin. Agreement between methods doesn't show that they're right.", "quantities": [{"quantity": "the barrier from the lowest earlier minimum on the surface to the saddle, in eV", "methods_and_checks": ["Plane-wave PAW DFT on slabs in the DFT code, with no zero-point terms. A learned potential proposed the structures, r²SCAN+rVV10 converged them, and any other method is a single point on those. This sort of step missed our check against measurements. Against 3 measured activation energies of hydrides' and HCl's sticking on Si(001) and Ge(001), with zero-point terms added and the lowest of our mechanisms for each, r²SCAN+rVV10 was off by 0.33 eV on average (98% of their mean size), and too low in each. On the same structures the error was 0.26 eV (77%) in HSE06-D3(BJ), 0.21 eV (62%) in rev-vdW-DF2, 0.19 eV (57%) in RPBE. An apparent activation energy of sticking is only a rough measure of the saddle's energy from the gas. RPBE has no dispersion term, so can put a state that dispersion binds, as it does a large adsorbed molecule, far too high. The methods' agreement is therefore also counted without it."], "members": [{"member": "Ge, at neighbouring atoms of two dimers in one row (bare Ge and bare Ge)", "r²SCAN+rVV10": 0.63, "HSE06-D3(BJ)": 0.73, "rev-vdW-DF2": 0.65, "RPBE": 0.69}, {"member": "Si, at neighbouring atoms of two dimers in one row (bare Si and bare Si)", "note": "Its own record lists a doubt.", "r²SCAN+rVV10": 0.51, "HSE06-D3(BJ)": 0.58, "rev-vdW-DF2": 0.47, "RPBE": 0.34}], "agreement": {"margin": 0.03, "all methods but RPBE": {"on_each_member's_sign": {"agree": 2, "disagree": 0}, "on_each_pair's_order": {"agree": 1, "disagree": 0}}, "all methods": {"on_each_member's_sign": {"agree": 2, "disagree": 0}, "on_each_pair's_order": {"agree": 1, "disagree": 0}}, "HSE06-D3(BJ) against r²SCAN+rVV10": {"on_each_member's_sign": {"agree": 2, "disagree": 0}, "on_each_pair's_order": {"agree": 1, "disagree": 0}, "mean_difference": 0.085, "mean_absolute_difference_as_percent_of_the_mean_size": 14.9, "mean_absolute_difference_in_changes_between_members_as_percent_of_their_mean_size": 25.0}, "rev-vdW-DF2 against r²SCAN+rVV10": {"on_each_member's_sign": {"agree": 2, "disagree": 0}, "on_each_pair's_order": {"agree": 1, "disagree": 0}, "mean_difference": -0.01, "mean_absolute_difference_as_percent_of_the_mean_size": 5.3, "mean_absolute_difference_in_changes_between_members_as_percent_of_their_mean_size": 50.0}, "RPBE against r²SCAN+rVV10": {"on_each_member's_sign": {"agree": 2, "disagree": 0}, "on_each_pair's_order": {"agree": 1, "disagree": 0}, "mean_difference": -0.055, "mean_absolute_difference_as_percent_of_the_mean_size": 20.2, "mean_absolute_difference_in_changes_between_members_as_percent_of_their_mean_size": 191.7}}}, {"quantity": "the largest rise on the whole way from the reactants to the products, any desorption included, in eV", "methods_and_checks": ["Plane-wave PAW DFT on slabs in the DFT code, with no zero-point terms. A learned potential proposed the structures, r²SCAN+rVV10 converged them, and any other method is a single point on those. This sort of step missed our check against measurements. Against 3 measured activation energies of hydrides' and HCl's sticking on Si(001) and Ge(001), with zero-point terms added and the lowest of our mechanisms for each, r²SCAN+rVV10 was off by 0.33 eV on average (98% of their mean size), and too low in each. On the same structures the error was 0.26 eV (77%) in HSE06-D3(BJ), 0.21 eV (62%) in rev-vdW-DF2, 0.19 eV (57%) in RPBE. An apparent activation energy of sticking is only a rough measure of the saddle's energy from the gas. RPBE has no dispersion term, so can put a state that dispersion binds, as it does a large adsorbed molecule, far too high. The methods' agreement is therefore also counted without it."], "members": [{"member": "Ge, at neighbouring atoms of two dimers in one row (bare Ge and bare Ge)", "r²SCAN+rVV10": 0.63, "HSE06-D3(BJ)": 0.73, "rev-vdW-DF2": 0.65, "RPBE": 0.78}, {"member": "Si, at neighbouring atoms of two dimers in one row (bare Si and bare Si)", "note": "Its own record lists a doubt.", "r²SCAN+rVV10": 0.51, "HSE06-D3(BJ)": 0.58, "rev-vdW-DF2": 0.47, "RPBE": 0.41}], "agreement": {"margin": 0.03, "all methods but RPBE": {"on_each_member's_sign": {"agree": 2, "disagree": 0}, "on_each_pair's_order": {"agree": 1, "disagree": 0}}, "all methods": {"on_each_member's_sign": {"agree": 2, "disagree": 0}, "on_each_pair's_order": {"agree": 1, "disagree": 0}}, "HSE06-D3(BJ) against r²SCAN+rVV10": {"on_each_member's_sign": {"agree": 2, "disagree": 0}, "on_each_pair's_order": {"agree": 1, "disagree": 0}, "mean_difference": 0.085, "mean_absolute_difference_as_percent_of_the_mean_size": 14.9, "mean_absolute_difference_in_changes_between_members_as_percent_of_their_mean_size": 25.0}, "rev-vdW-DF2 against r²SCAN+rVV10": {"on_each_member's_sign": {"agree": 2, "disagree": 0}, "on_each_pair's_order": {"agree": 1, "disagree": 0}, "mean_difference": -0.01, "mean_absolute_difference_as_percent_of_the_mean_size": 5.3, "mean_absolute_difference_in_changes_between_members_as_percent_of_their_mean_size": 50.0}, "RPBE against r²SCAN+rVV10": {"on_each_member's_sign": {"agree": 2, "disagree": 0}, "on_each_pair's_order": {"agree": 1, "disagree": 0}, "mean_difference": 0.025, "mean_absolute_difference_as_percent_of_the_mean_size": 21.9, "mean_absolute_difference_in_changes_between_members_as_percent_of_their_mean_size": 208.3}}}, {"quantity": "the saddle's energy from the gas, in eV", "methods_and_checks": ["Plane-wave PAW DFT on slabs in the DFT code, with no zero-point terms. A learned potential proposed the structures, r²SCAN+rVV10 converged them, and any other method is a single point on those. This sort of step missed our check against measurements. Against 3 measured activation energies of hydrides' and HCl's sticking on Si(001) and Ge(001), with zero-point terms added and the lowest of our mechanisms for each, r²SCAN+rVV10 was off by 0.33 eV on average (98% of their mean size), and too low in each. On the same structures the error was 0.26 eV (77%) in HSE06-D3(BJ), 0.21 eV (62%) in rev-vdW-DF2, 0.19 eV (57%) in RPBE. An apparent activation energy of sticking is only a rough measure of the saddle's energy from the gas. RPBE has no dispersion term, so can put a state that dispersion binds, as it does a large adsorbed molecule, far too high. The methods' agreement is therefore also counted without it."], "members": [{"member": "Ge, at neighbouring atoms of two dimers in one row (bare Ge and bare Ge)", "r²SCAN+rVV10": 0.15, "HSE06-D3(BJ)": 0.14, "rev-vdW-DF2": 0.25, "RPBE": 0.78}, {"member": "Si, at neighbouring atoms of two dimers in one row (bare Si and bare Si)", "note": "Its own record lists a doubt.", "r²SCAN+rVV10": -0.1, "HSE06-D3(BJ)": -0.16, "rev-vdW-DF2": -0.08, "RPBE": 0.41}], "agreement": {"margin": 0.03, "all methods but RPBE": {"on_each_member's_sign": {"agree": 2, "disagree": 0}, "on_each_pair's_order": {"agree": 1, "disagree": 0}}, "all methods": {"on_each_member's_sign": {"agree": 1, "disagree": 1}, "on_each_pair's_order": {"agree": 1, "disagree": 0}}, "HSE06-D3(BJ) against r²SCAN+rVV10": {"on_each_member's_sign": {"agree": 2, "disagree": 0}, "on_each_pair's_order": {"agree": 1, "disagree": 0}, "mean_difference": -0.035, "mean_absolute_difference_as_percent_of_the_mean_size": 28.0, "mean_absolute_difference_in_changes_between_members_as_percent_of_their_mean_size": 20.0}, "rev-vdW-DF2 against r²SCAN+rVV10": {"on_each_member's_sign": {"agree": 2, "disagree": 0}, "on_each_pair's_order": {"agree": 1, "disagree": 0}, "mean_difference": 0.06, "mean_absolute_difference_as_percent_of_the_mean_size": 48.0, "mean_absolute_difference_in_changes_between_members_as_percent_of_their_mean_size": 32.0}, "RPBE against r²SCAN+rVV10": {"on_each_member's_sign": {"agree": 1, "disagree": 1}, "on_each_pair's_order": {"agree": 1, "disagree": 0}, "mean_difference": 0.57, "mean_absolute_difference_as_percent_of_the_mean_size": 456.0, "mean_absolute_difference_in_changes_between_members_as_percent_of_their_mean_size": 48.0}}}, {"quantity": "the adsorption energy, in eV", "methods_and_checks": ["Plane-wave PAW DFT on slabs in the DFT code, with no zero-point terms. A learned potential proposed the structures, r²SCAN+rVV10 converged them, and any other method is a single point on those. This sort of step missed our check against measurements. Against 3 measured activation energies of hydrides' and HCl's sticking on Si(001) and Ge(001), with zero-point terms added and the lowest of our mechanisms for each, r²SCAN+rVV10 was off by 0.33 eV on average (98% of their mean size), and too low in each. On the same structures the error was 0.26 eV (77%) in HSE06-D3(BJ), 0.21 eV (62%) in rev-vdW-DF2, 0.19 eV (57%) in RPBE. An apparent activation energy of sticking is only a rough measure of the saddle's energy from the gas. RPBE has no dispersion term, so can put a state that dispersion binds, as it does a large adsorbed molecule, far too high. The methods' agreement is therefore also counted without it."], "members": [{"member": "Ge, at neighbouring atoms of two dimers in one row (bare Ge and bare Ge)", "r²SCAN+rVV10": -0.48, "HSE06-D3(BJ)": -0.58, "rev-vdW-DF2": -0.4, "RPBE": 0.09}, {"member": "Si, at neighbouring atoms of two dimers in one row (bare Si and bare Si)", "note": "Its own record lists a doubt.", "r²SCAN+rVV10": -0.61, "HSE06-D3(BJ)": -0.74, "rev-vdW-DF2": -0.55, "RPBE": 0.08}], "agreement": {"margin": 0.03, "all methods but RPBE": {"on_each_member's_sign": {"agree": 2, "disagree": 0}, "on_each_pair's_order": {"agree": 1, "disagree": 0}}, "all methods": {"on_each_member's_sign": {"agree": 0, "disagree": 2}, "on_each_pair's_order": {"agree": 0, "disagree": 0, "too_close_to_tell": 1}}, "HSE06-D3(BJ) against r²SCAN+rVV10": {"on_each_member's_sign": {"agree": 2, "disagree": 0}, "on_each_pair's_order": {"agree": 1, "disagree": 0}, "mean_difference": -0.115, "mean_absolute_difference_as_percent_of_the_mean_size": 21.1, "mean_absolute_difference_in_changes_between_members_as_percent_of_their_mean_size": 23.1}, "rev-vdW-DF2 against r²SCAN+rVV10": {"on_each_member's_sign": {"agree": 2, "disagree": 0}, "on_each_pair's_order": {"agree": 1, "disagree": 0}, "mean_difference": 0.07, "mean_absolute_difference_as_percent_of_the_mean_size": 12.8, "mean_absolute_difference_in_changes_between_members_as_percent_of_their_mean_size": 15.4}, "RPBE against r²SCAN+rVV10": {"on_each_member's_sign": {"agree": 0, "disagree": 2}, "on_each_pair's_order": {"agree": 0, "disagree": 0, "too_close_to_tell": 1}, "mean_difference": 0.63, "mean_absolute_difference_as_percent_of_the_mean_size": 115.6, "mean_absolute_difference_in_changes_between_members_as_percent_of_their_mean_size": 92.3}}}, {"quantity": "the reaction energy, in eV", "methods_and_checks": ["Plane-wave PAW DFT on slabs in the DFT code, with no zero-point terms. A learned potential proposed the structures, r²SCAN+rVV10 converged them, and any other method is a single point on those. This sort of step missed our check against measurements. Against 3 measured activation energies of hydrides' and HCl's sticking on Si(001) and Ge(001), with zero-point terms added and the lowest of our mechanisms for each, r²SCAN+rVV10 was off by 0.33 eV on average (98% of their mean size), and too low in each. On the same structures the error was 0.26 eV (77%) in HSE06-D3(BJ), 0.21 eV (62%) in rev-vdW-DF2, 0.19 eV (57%) in RPBE. An apparent activation energy of sticking is only a rough measure of the saddle's energy from the gas. RPBE has no dispersion term, so can put a state that dispersion binds, as it does a large adsorbed molecule, far too high. The methods' agreement is therefore also counted without it."], "members": [{"member": "Ge, at neighbouring atoms of two dimers in one row (bare Ge and bare Ge)", "r²SCAN+rVV10": -1.44, "HSE06-D3(BJ)": -1.5, "rev-vdW-DF2": -1.09, "RPBE": -0.58}, {"member": "Si, at neighbouring atoms of two dimers in one row (bare Si and bare Si)", "note": "Its own record lists a doubt.", "r²SCAN+rVV10": -2.19, "HSE06-D3(BJ)": -2.21, "rev-vdW-DF2": -1.79, "RPBE": -1.37}], "agreement": {"margin": 0.03, "all methods but RPBE": {"on_each_member's_sign": {"agree": 2, "disagree": 0}, "on_each_pair's_order": {"agree": 1, "disagree": 0}}, "all methods": {"on_each_member's_sign": {"agree": 2, "disagree": 0}, "on_each_pair's_order": {"agree": 1, "disagree": 0}}, "HSE06-D3(BJ) against r²SCAN+rVV10": {"on_each_member's_sign": {"agree": 2, "disagree": 0}, "on_each_pair's_order": {"agree": 1, "disagree": 0}, "mean_difference": -0.04, "mean_absolute_difference_as_percent_of_the_mean_size": 2.2, "mean_absolute_difference_in_changes_between_members_as_percent_of_their_mean_size": 5.3}, "rev-vdW-DF2 against r²SCAN+rVV10": {"on_each_member's_sign": {"agree": 2, "disagree": 0}, "on_each_pair's_order": {"agree": 1, "disagree": 0}, "mean_difference": 0.375, "mean_absolute_difference_as_percent_of_the_mean_size": 20.7, "mean_absolute_difference_in_changes_between_members_as_percent_of_their_mean_size": 6.7}, "RPBE against r²SCAN+rVV10": {"on_each_member's_sign": {"agree": 2, "disagree": 0}, "on_each_pair's_order": {"agree": 1, "disagree": 0}, "mean_difference": 0.84, "mean_absolute_difference_as_percent_of_the_mean_size": 46.3, "mean_absolute_difference_in_changes_between_members_as_percent_of_their_mean_size": 5.3}}}]}